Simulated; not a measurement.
{"formula": "Na3MoO3F3", "space_group": "R3", "property": "relaxed structure and formation energy", "method": {"name": "r²SCAN", "program": "dft", "known_error": "On oxides and halides in our tests, it missed measured formation enthalpies by 0.07 eV per atom and volumes by 1% on average. Its competing phases and elements may have used any of our builds. Put on one zero, their energies agreed within 0.13 meV per atom in nine of ten, but about one magnetic run in fifty ended in another state."}, "notes": ["A learned potential took the relaxation's first steps, and DFT finished it. No distortion of lower symmetry was looked for, except any that an order of spins or orbitals brings, so the crystal may be unstable against one.", "The hull is built from a list of measured and predicted phases of these elements, in the same method. Most of those were relaxed by a learned potential and then loosely by DFT, which in a few left the potential's cell as it was.", "In our tests the cohesive energies of 22 transition metals missed by 0.4 eV per atom on average, and a compound carries its elements' errors in proportion.", "A label such as Na1 counts that element's sites, in the structure's order.", "The formation energy is relative to bcc Na, bcc Mo, O₂ molecules and F₂ molecules.", "Our list of phases has no other structure of this formula, so none was compared.", "In a wide-gap oxide of Ti, V, Nb, Ta, Mo or W, the gap in r²SCAN is typically 0 to 15% below the measured edge of absorption, by our tests."], "values": {"formation_energy_eV_per_atom": -2.636, "energy_above_hull_meV_per_atom": 0, "cohesive_energy_eV_per_atom": 4.64, "band_gap_eV": 4.43, "gap_is_direct": false, "least_direct_gap_eV": 4.61, "density_g_per_cm3": 3.42, "volume_Å3_per_atom": 13.12, "magnetic_order": "none", "dimensions_of_bonding": 3, "is_polar": true, "nearest_neighbours_Å": {"Mo–O": 1.75, "Mo–F": 2.12, "Na–F": 2.25}, "neighbours": {"Na1": "3 F at 2.26 Å and 3 O at 2.46 Å", "Na2": "3 F at 2.25 Å and 3 O at 2.42 Å [NaF₃O₃ octahedron, angles 83 to 100°]", "Na3": "3 F at 2.32 Å and 3 O at 2.35 Å [NaF₃O₃ octahedron, angles 68 to 108°]", "Mo": "3 O at 1.75 Å and 3 F at 2.12 Å [MoO₃F₃ octahedron, uneven bonds, angles 75 to 104°]", "O": "1 Mo at 1.75 Å and 3 Na (1 at 2.35, 1 at 2.42 and 1 at 2.46 Å)", "F": "1 Mo at 2.12 Å and 3 Na (1 at 2.25, 1 at 2.26 and 1 at 2.32 Å)"}, "shortest_distances_of_other_pairs_Å": {"Na–Na": 3.18, "Na–Mo": 3.29}, "lowest_mixture_of_other_formulas": [{"formula": "NaMoO3F", "space_group": "P2_1/m", "share_of_atoms": 0.6, "formation_energy_eV_per_atom": -2.39, "structure_is_from": "the Materials Project"}, {"formula": "NaF", "space_group": "Fm-3m", "share_of_atoms": 0.4, "formation_energy_eV_per_atom": -2.951, "structure_is_from": "the Materials Project"}], "energy_above_that_mixture_meV_per_atom": -22}, "measured": ["Measured at an unlisted temperature: a = 5.631 Å and c = 14.546 Å (Brink et al., Journal of Solid State Chemistry 174, 450, 2003; COD 1532726). The relaxed volume is 1.4% smaller. In the measured cell, the relaxed fractional coordinates put every atom within 0.10 Å of its measured place.", "Measured: volume 13.31 Å³/atom (diffraction)."], "structure": {"cell": {"a": 5.591, "c": 14.544}, "sites": [["Na", "3a", 0, 0, 0], ["Na", "3a", 0, 0, 0.2187], ["Na", "3a", 0, 0, 0.502], ["Mo", "3a", 0, 0, 0.7279], ["O", "9b", 0.029, 0.4064, 0.4448], ["F", "9b", 0.0796, 0.6916, 0.291]], "relaxed_in": "r²SCAN", "before_relaxation": {"source": "a measured one from the Crystallography Open Database", "space_group": "R3", "cell": {"a": 5.631, "c": 14.546}, "sites": [["Na", "3a", 0, 0, 0], ["Na", "3a", 0, 0, 0.2249], ["Na", "3a", 0, 0, 0.5074], ["Mo", "3a", 0, 0, 0.7349], ["O", "9b", 0.028, 0.4097, 0.4527], ["F", "9b", 0.0838, 0.6956, 0.2985]]}}, "notes_on_the_results": {"notes": ["Through its 3 O and 3 F, Na1 shares a face with 1 Na, edges with 3 Mo, and corners with 9 Na (Na–F/O–Na 108 to 123°). Through its 3 O and 3 F, Na2 shares a face with 1 Na, edges with 3 Na, and corners with 3 Na (Na–F–Na 108°) and 6 Mo. Through its 3 O and 3 F, Na3 shares a face with 1 Mo, edges with 3 Na, and corners with 6 Na (Na–F/O–Na 115 to 123°) and 3 Mo. Through its 3 O and 3 F, Mo shares a face with 1 Na, edges with 3 Na, and corners with 9 Na.", "The relaxed crystal is itself among the listed phases, one from the Materials Project, and the Materials Project or the COD lists a sample in its space group.", "No moments survive from a start with parallel spins.", "The band gap is indirect, from a point near k = (0.31, 0.34, 0.6) to the zone-boundary point k = (0, 0, 1.5). The least direct gap lies at a point near k = (0, 0, 1.25). Here k is in the reciprocal axes of the conventional cell."]}, "run_times": {"relaxation_and_ground_state": ["r²SCAN single point, 2 runs (10 atoms): 10 s (4×4×4 k-mesh, spin-polarised) and 11 s (7×7×7 k-mesh) on 4 vCPUs (AMD EPYC).", "r²SCAN relaxation (10 atoms, 4×4×4 k-mesh, 5 steps): 11 s on 4 vCPUs (AMD EPYC).", "r²SCAN single point with band energies, 3 runs (10 atoms, 4×4×4 k-mesh): from 9 s (bands at 26 k-points) to 14 s (bands at 90 k-points) on 4 vCPUs (AMD EPYC), summing to 34 s.", "Together these used 4.4 vCPU-minutes."]}}